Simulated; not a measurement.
{"formula": "Sr3Al2Sn3", "space_group": "Cmcm", "property": "Bader charges", "method": {"name": "r²SCAN, with Bader's analysis of the density", "program": "our DFT code", "known_error": "In our tests on over 100 crystals, our DFT code's and VASP's mean charges of an element differed by 0.01 e in the median, and by about 0.3 e at most, in perchlorates, where our DFT code's match a calculation with all the electrons."}, "notes": ["Sites are numbered by element in the order of the structure's list, and are given only where an element's atoms differ by 0.05 e or more.", "A Bader charge is not an oxidation state: in a salt it's usually smaller, and in an alloy it also counts how the atoms share the space.", "Our own script averages the atoms' charges, and gives any maximum of the density on a bond between two like atoms of a non-metal or metalloid to those atoms.", "Electrons between the atoms, as in an electride, count as an atom's unless the density has a maximum there.", "The values leave out spin–orbit coupling."], "structure": {"cell": {"a": 4.772, "b": 12.452, "c": 16.004}, "sites": [["Sr", "4c", 0, 0.1559, 0.25], ["Sr", "8f", 0, 0.4316, 0.1074], ["Al", "8f", 0, 0.2629, 0.5996], ["Sn", "4c", 0, 0.8583, 0.25], ["Sn", "8f", 0, 0.1379, 0.0472]], "relaxed_in": "r²SCAN", "starting_structure": "a calculated one from the Alexandria database"}, "values": {"mean_charges_e": {"Sr": 1.32, "Al": 0.59, "Sn": -1.72}, "charges_of_unlike_sites_e": {"Sn1": -1.86, "Sn2": -1.64}, "mean_basin_volumes_Å3": {"Sr": 21.9, "Al": 19.7, "Sn": 44.3}}, "ground_state": {"method": "r²SCAN", "program": "our DFT code", "energy_above_hull_meV_per_atom": 43, "magnetic_order": "none"}, "run_times": {"this_property": ["Our DFT code, r²SCAN single point with Bader charges (16 atoms, 192 k-points): 20 s on 16 vCPUs (AMD EPYC)."]}}